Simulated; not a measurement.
{"formula": "AgCrO2", "space_group": "R-3m", "property": "band gap and magnetic moments under pressure", "method": {"name": "r²SCAN+U (U = 1 eV on Cr), from cells of slightly less and more volume with the shape and atoms relaxed, at 0 K", "program": "dft", "known_error": "In our tests of r²SCAN on nine mostly stiff crystals without moments, the gap's dE/d ln V was on average 1.0 eV from the measured one and its dE/dP 7 meV per GPa, though a soft crystal's error per GPa can be many times that, and those tests say nothing of a magnet's slopes."}, "notes": ["The remaining notes are on the crystal's structure and ground state.", "In our tests on oxides, the gap in r²SCAN with a U missed measured ones by 0.5 eV on average, and was about as often too wide as too narrow.", "r²SCAN+U can choose the wrong magnetic order, or give one to a crystal that really has none."], "caution": "Some of these results are doubtful; see the notes after them.", "values": {"gap_slope_with_pressure_meV_per_GPa": 9.5, "gap_slope_with_log_volume_eV": -1.5, "least_direct_gap_slope_with_log_volume_eV": 0.13, "log_moment_slope_with_log_volume": 0.28, "hydrostatic_bulk_modulus_GPa": 158}, "structure": {"cell": {"a": 2.996, "c": 18.548}, "sites": [["Ag", "3a", 0, 0, 0], ["Cr", "3b", 0, 0, 0.5], ["O", "6c", 0, 0, 0.1131]], "relaxed_in": "r²SCAN+U (U = 1 eV on Cr)", "starting_structure": "a measured one from the Crystallography Open Database"}, "ground_state": {"method": "r²SCAN+U", "program": "dft", "energy_above_hull_meV_per_atom": 0, "band_gap_eV": 2.04, "magnetic_order": "antiferromagnetic"}, "notes_on_the_results": {"notes": ["With 2% less and more volume (steps of 0.02 in ln V), and the shape and atoms relaxed, in the same magnetic order, the pressure changes by +3.30 and −3.03 GPa, which is a bulk modulus of 158 GPa. Each 1% of volume changes a by 0.41% and c by 0.19%.", "The r²SCAN+U gap changes by +30 meV when squeezed and by −30 meV when stretched, so dE/d ln V is −1.50 eV and dE/dP is 9.5 meV per GPa.", "The least direct gap changes by −5 meV when squeezed and by 0 meV when stretched, so its dE/d ln V is 0.13 eV and its dE/dP is −0.8 meV per GPa. The two sides differ, so that slope is rough.", "The integral of the spin density's size, which is 0.76 μB per atom, changes by −0.54% when squeezed and by +0.56% when stretched, so d ln m/d ln V is 0.28.", "A slope of under 1 eV in the volume is within the method's error, so even its sign is unsure."]}, "run_times": {"this_property": ["r²SCAN+U relaxation in a fixed cell, 5 runs (8 atoms, 400 k-points, spin-polarised): from 6 s (1 step) to 8 s (2 steps) on 16 vCPUs (AMD EPYC), summing to 37 s.", "r²SCAN+U single point with band energies, 3 runs (8 atoms, 400 k-points, spin-polarised): from 12 s (bands at 30 k-points) to 12 s (bands at 31 k-points) on 4 vCPUs (AMD EPYC), summing to 36 s.", "Together these used 12 vCPU-minutes."]}}